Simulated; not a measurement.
{"film": "porous organosilicate glass (SiCOH) with two methyl groups to three Si", "guest": "Ni", "method": "Plane-wave PAW DFT in our DFT code, at Γ, in fixed periodic cells with one added atom of the guest. Many starts were proposed by a learned potential, and r²SCAN found every structure here, with a cutoff of 330 eV, coarse grids and a held total spin. Energies are single points at those structures, with a free spin and the program's search for lower electronic states, in r²SCAN, r²SCAN+rVV10 and PBEsol at 570 eV, and in HSE06 and DD-PBE0 at 510 eV. (The cutoffs are smooth, and the program's warnings quote their upper ends, 10% higher.) Another method may prefer another site, spin or path than r²SCAN's. DD-PBE0 is PBE0 with 1/ε∞ of exact exchange, here 0.54. A full shell with a wide gap was tested for a magnetic state only in r²SCAN. There is no spin–orbit coupling, and no thermal or zero-point term. A cell's highest filled and lowest empty Kohn–Sham levels are given where they lie at the guest, shifted for its images, which can put them outside the gap.", "cells": "The film is modelled by 5 periodic cells, with no surface, which were chosen from 12 for a low energy and a wide gap. Each was built from chosen groups, with no dangling bond, by Wooten, Winer and Weaire's bond switching on our own rough springs, at a chosen 1.12 g/cm³ and around a pore about 1 nm wide, so its chemistry is assumed, and a deposited film has more defects. The learned potential PET-MAD-S 1.6 then relaxed each, with or without a brief anneal, and kept whichever of 50 or more local disturbances lowered it, and r²SCAN+rVV10 relaxed it to zero stress. This record uses 3 of them.", "check_against_measurements": "We found no measured energy of solution or charge level to check these against. Ten ions' bonds in silica, two silicate glasses and As₂Se₃ were a mean of 3.7% from those in X-ray absorption, and mostly too long, which missed our mark of 3%. The measured ions have compensating charges nearby, which these lack, and six are in a glass of another composition.", "known_errors": "Cells scatter by a median 0.14 eV, and in 10 trials another seed's first search moved the stablest energy by a mean of 0.15 eV (each about 6% of a typical one), and at worst by 0.65 eV. In cells four times as large, 9 energies at charge +1 moved by a mean of 0.02 eV (about 1%), 16 at +2 by 0.10 eV (2%), and 10 at higher charges by 0.25 eV (5%), and at worst by 0.53 eV. About a tenth of charged sites have a potential that is centred away from the guest, and can be further off. VASP's r²SCAN, at the same structures, differed from 21 energies of solution by a mean of 0.04 eV (1.5%). A search twice as hard found a site over 0.1 eV lower for 16 of 81 charges, and ended that much higher for 3. Real films have rarer and deeper sites, and other defects, than a few small cells do, and their density may differ.", "film_alone": {"atoms_in_a_cell": {"Si": 27, "C": 18, "O": 45, "H": 54}, "density_g_per_cm3": 1.29, "r²SCAN_permittivity_at_Γ_as_a_median_of_three_cells": {"static": 2.59, "optical": 1.85}, "gap_at_Γ_eV": {"r²SCAN": 6.39, "r²SCAN+rVV10": 6.26, "PBEsol": 5.65, "HSE06": 7.02, "DD-PBE0": 10.24}}, "definitions": "An energy of solution is that of moving one atom from its own crystal (ferromagnetic fcc Ni, relaxed in each semilocal method on a dense mesh), or from the vacuum, to the lowest site found in a cell. Any electrons go to or from the middle of that method's gap. A real contact sets another Fermi level, and each eV higher adds the charge × 1 eV, so a negative energy needn't mean that the metal dissolves. A charge is the whole cell's, and needn't be the guest's oxidation state. Its images are corrected by Kumagai and Oba's scheme. Charges from −1 to +2 were tried. A learned potential relaxed over 100 starts in a cell, in its voids and its bonds, and at each charge r²SCAN relaxed the lowest few and some others. The guest replaces no atom, so a slow reaction with the film could end lower. A charge has values only if r²SCAN leaves no loose electron, hole or spin in the film in at least half of the cells, though the film's own bonds may take up or give a pair of electrons. A level under 0 or over the gap lies in a band. Two of the film's atoms count as bonded up to 0.33 Å over their covalent radii's sum, unless both are Si, Ge, B or P and they share two or more N, O or C neighbours. A bond is listed as broken or made only if their distance also changes by over 0.5 Å, and a metal's contacts with metals, Si or Ge aren't listed.", "stablest_charge_at_mid-gap": {"r²SCAN": "+1", "r²SCAN+rVV10": "+1", "PBEsol": "0", "HSE06": "+1", "DD-PBE0": "+1"}, "references'_moments_μB": {"the_free_atom": 2.0, "an_atom_of_its_crystal": {"r²SCAN": 0.7, "r²SCAN+rVV10": 0.7, "PBEsol": 0.6}}, "mean_charge_levels_over_the_valence_edge_eV": {"r²SCAN": {"+2/+1": 1.03, "+1/0": 3.42, "0/−1": 5.2}, "r²SCAN+rVV10": {"+2/+1": 1.05, "+1/0": 3.48, "0/−1": 5.23}, "PBEsol": {"+2/+1": 0.38, "+1/0": 2.6, "0/−1": 5.33}, "HSE06": {"+2/+1": 1.65, "+1/0": 4.61, "0/−1": 5.49}, "DD-PBE0": {"+2/+1": 4.3, "+1/−1": 7.45}}, "methods_agree_on": {"the_stablest_charge": false, "the_sign_from_its_crystal": true, "the_sign_from_the_free_atom": true}, "by_charge": {"−1": {"mean_from_its_crystal_eV": {"r²SCAN": 4.94, "r²SCAN+rVV10": 5.11, "PBEsol": 5.42}, "mean_from_the_free_atom_eV": {"r²SCAN": 0.35, "r²SCAN+rVV10": 0.26, "PBEsol": -0.04, "HSE06": 1.2, "DD-PBE0": 2.73}, "r²SCAN_lowest_sites": {"cell 1": {"charge_correction_in_that_eV": 0.53, "film's_bonds_changed": {"broken": {"Si–C": 1}}, "neighbours_Å": "C 1.95, Si 2.23", "guest's_Bader_charge_e": 0.15, "cell's_moment_μB": 1.0, "guest's_Hirshfeld_moment_μB": 1.05, "highest_filled_level": {"over_the_film's_valence_edge_eV": 5.32, "share_on_the_guest": 0.81}, "lowest_empty_level": {"over_the_film's_valence_edge_eV": 6.46, "share_on_the_guest": 0.96}}, "cell 2": {"charge_correction_in_that_eV": 0.56, "film's_bonds_changed": {"broken": {"C–H": 1}}, "neighbours_Å": "H 1.53, C 1.97", "guest's_Bader_charge_e": 0.25, "cell's_moment_μB": 1.0, "guest's_Hirshfeld_moment_μB": 1.05, "highest_filled_level": {"over_the_film's_valence_edge_eV": 5.63, "share_on_the_guest": 0.78}, "lowest_empty_level": {"over_the_film's_valence_edge_eV": 6.89, "share_on_the_guest": 0.93}}, "cell 3": {"charge_correction_in_that_eV": 0.54, "film's_bonds_changed": {"broken": {"Si–O": 1}}, "neighbours_Å": "O 1.87, Si 2.20", "guest's_Bader_charge_e": 0.21, "cell's_moment_μB": 1.0, "guest's_Hirshfeld_moment_μB": 1.01, "highest_filled_level": {"over_the_film's_valence_edge_eV": 5.24, "share_on_the_guest": 0.89}, "lowest_empty_level": {"over_the_film's_valence_edge_eV": 6.73, "share_on_the_guest": 0.91}, "atoms_within_3.6_Å_of_the_guest_xyz": "O -1.85 0.05 0.23; Si 2.10 -0.62 0.14; O -0.39 1.38 -2.13; Si -2.70 -1.15 -0.34; O 2.30 -1.89 1.25; O 2.74 -1.33 -1.26; O -2.20 -2.64 0.19; O -2.62 -1.28 -1.99; Si 0.17 0.64 -3.48; O -0.05 -3.10 1.75"}}}, "0": {"mean_from_its_crystal_eV": {"r²SCAN": 2.94, "r²SCAN+rVV10": 3.0, "PBEsol": 2.91}, "mean_from_the_free_atom_eV": {"r²SCAN": -1.65, "r²SCAN+rVV10": -1.84, "PBEsol": -2.55, "HSE06": -0.78, "DD-PBE0": 0.71}, "r²SCAN_lowest_sites": {"cell 3": {"film's_bonds_changed": {"broken": {"Si–C": 1}}, "neighbours_Å": "C 1.83, O 1.95, Si 2.12", "guest's_Bader_charge_e": -0.13, "cell's_moment_μB": 0, "highest_filled_level": {"over_the_film's_valence_edge_eV": 3.24, "share_on_the_guest": 0.9}, "lowest_empty_level": {"over_the_film's_valence_edge_eV": 5.98, "share_on_the_guest": 0.41}}}}, "+2": {"mean_from_its_crystal_eV": {"r²SCAN": 4.88, "r²SCAN+rVV10": 4.73, "PBEsol": 5.59}, "mean_from_the_free_atom_eV": {"r²SCAN": 0.29, "r²SCAN+rVV10": -0.12, "PBEsol": 0.13, "HSE06": -0.02, "DD-PBE0": -1.1}, "r²SCAN_lowest_sites": {"cell 1": {"charge_correction_in_that_eV": 2.05, "film's_bonds_changed": "none", "neighbours_Å": "O 2.00, H 2.03, O 2.06, O 2.12, O 2.18, O 2.43", "guest's_Bader_charge_e": 1.32, "cell's_moment_μB": 2.0, "guest's_Hirshfeld_moment_μB": 1.69, "lowest_empty_level": {"over_the_film's_valence_edge_eV": -0.04, "share_on_the_guest": 0.83}, "atoms_within_3.6_Å_of_the_guest_xyz": "O -1.64 0.94 0.66; H 1.30 1.43 -0.62; O -0.72 -1.06 -1.61; O -0.02 -1.63 1.35; O 1.50 -1.47 -0.59; H 0.35 1.02 -2.16; O 0.35 1.21 2.07; C 0.79 1.80 -1.53; Si 1.51 -2.14 0.93; Si -1.27 1.05 2.30; Si 0.64 -1.99 -1.93; H 0.06 2.57 -1.27; Si -2.36 -1.39 -1.79; Si -3.20 0.92 -0.02; O -3.06 0.01 -1.35; O -1.57 -0.38 2.98; Si -1.15 -1.90 2.58; O 2.57 -1.39 1.83"}, "cell 2": {"charge_correction_in_that_eV": 2.02, "film's_bonds_changed": "none", "neighbours_Å": "O 2.04, O 2.07, O 2.09, O 2.13, O 2.18, O 2.20", "guest's_Bader_charge_e": 1.34, "cell's_moment_μB": 2.0, "guest's_Hirshfeld_moment_μB": 1.69, "lowest_empty_level": {"over_the_film's_valence_edge_eV": 0.34, "share_on_the_guest": 0.84}}, "cell 3": {"charge_correction_in_that_eV": 1.98, "film's_bonds_changed": "none", "neighbours_Å": "O 2.00, O 2.05, O 2.07, O 2.07, O 2.13", "guest's_Bader_charge_e": 1.34, "cell's_moment_μB": 2.0, "guest's_Hirshfeld_moment_μB": 1.7, "lowest_empty_level": {"over_the_film's_valence_edge_eV": -0.47, "share_on_the_guest": 0.85}}}}}, "doubts": ["The cells are too small for a higher charge, which may be stabler.", "Some of these results are doubtful; see the notes after them."], "notes_on_the_results": {"doubts": ["At charge −1 in cell 1, the program questions the state or energy in PBEsol (changed_orbitals).", "At charge −1 in cell 2, the program questions the state or energy in PBEsol (changed_orbitals).", "At charge 0, the cells' sites rank quite differently in DD-PBE0 than in r²SCAN, so the mean there is probably too high, and its levels unsure."]}, "run_times": ["the guest's starting places, by geometry alone, 3 runs: 16 to 17 s each on 4 vCPUs (Intel Xeon).", "relaxations with a learned potential, and not DFT, 24 runs (145 atoms): 7 to 32 s each on one shared H100.", "relaxations at each charge, in r²SCAN at the searches' cutoff, in our DFT code, 3 runs (145 atoms): 289 to 330 s each on one H100.", "single points in r²SCAN, then r²SCAN+rVV10, then PBEsol, with the search for lower states, in our DFT code, 15 runs (144 to 145 atoms): 53 to 880 s each on 8 vCPUs (AMD EPYC, AMD EPYC 9755, Intel Xeon).", "single points in HSE06, then DD-PBE0, with the search for lower states, in our DFT code, 3 runs (144 atoms): 16 to 21 s each on one H200.", "single points in HSE06, then DD-PBE0, with the search for lower states, in our DFT code, 9 runs (145 atoms): 1,161 to 3,239 s each on 16 vCPUs (AMD EPYC, AMD EPYC 9755, Intel Xeon).", "relaxations of the film with the guest taken out, in r²SCAN at the searches' cutoff, in our DFT code, 3 runs (144 atoms): 411 to 564 s each on 4 vCPUs (AMD EPYC, AMD EPYC 9755).", "single points in HSE06, then DD-PBE0, with the search for lower states, in our DFT code, 3 runs (145 atoms): 40 to 114 s each on one H100.", "single points in r²SCAN, with the search for lower states, in our DFT code (144 atoms): 58 s on 8 vCPUs (AMD EPYC 9755).", "relaxations at each charge, in r²SCAN at the searches' cutoff, in our DFT code (145 atoms): 2,850 s on 4 vCPUs (AMD EPYC 9755).", "the free atom in r²SCAN, in our DFT code (1 atoms): 366 s on 8 vCPUs (AMD EPYC).", "the free atom in r²SCAN+rVV10, in our DFT code (1 atoms): 402 s on 8 vCPUs (AMD EPYC).", "the free atom in PBEsol, in our DFT code (1 atoms): 344 s on 8 vCPUs (AMD EPYC).", "the free atom in HSE06, in our DFT code (1 atoms): 171 s on 8 vCPUs (AMD EPYC).", "the free atom in DD-PBE0, in our DFT code (1 atoms): 122 s on 8 vCPUs (AMD EPYC).", "the guest's own crystal, relaxed in r²SCAN, in our DFT code (1 atoms): 9 s on 8 vCPUs (AMD EPYC).", "the guest's own crystal, relaxed in r²SCAN+rVV10, in our DFT code (1 atoms): 8 s on 8 vCPUs (AMD EPYC).", "the guest's own crystal, relaxed in PBEsol, in our DFT code (1 atoms): 8 s on 8 vCPUs (AMD EPYC)."]}